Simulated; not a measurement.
{"material": "amorphous Sb₃₆Ge₂₄Te₄₀", "family": "selector and phase-change alloys", "design": {"base": "Ge", "second": "Te", "second_percent": 40, "third": "Sb", "third_percent": 36, "fourth": null, "fourth_percent": 0}, "nominal_atomic_percent": {"Ge": 24.0, "Sb": 36.0, "Te": 40.0}, "method": "One cell of this glass, which learned potentials quenched from the melt and DFT then relaxed. One cell's values scatter about the glass's. The melts were cooled under a load, which was chosen to bring six trial glasses near their measured densities. So fast a quench leaves more disorder than a real glass has, and the composition may really crystallise or unmix. VASP then calculated the cells in r²SCAN+rVV10 at one k-point, without spin. A cell counts as relaxed if no force is over 0.15 eV/Å. A learned potential proposes how the ions follow a strain or a field, and directions in which it slides are pinned. That can leave one cell's modulus a fifth too high. The moduli are Voigt's averages, an upper bound. Neighbours are counted within 0.4 Å of the sum of their covalent radii but not across four-membered rings, and their means are over the atoms. The mean bond length averages each kind of bond's median. The formation energy is from the elements' crystals and molecules, whose runs had their own cutoff and k-meshes, with no correction. The electrons' responses are plain r²SCAN's. The spectrum is of independent electrons on a finer mesh, with the empty bands raised by HSE06's shift. Tauc's line is fitted where α is 100,000 to 400,000 per cm. The index is at 1550 nm, from that spectrum alone. The index leaves out the defects' absorption, below the Tauc gap or under 0.25 eV in r²SCAN. A nearly gapless cell's index can be a fifth from the others'.", "check_against_measurements": {"summary": "Against measurements on chalcogenide films and glasses, this method's mean error, and its root-mean-square error in a change, were: density 3% low and 4% (32 cases, and 1 with no value); Young's modulus 14% low and 20% (32 cases); index 7% high and 11% (18 cases); dielectric constant κ 4% high and 24% (8 cases, and 2 with no value); Tauc gap 22% low and 29% (27 cases). Over amorphous materials of all sorts, they were 1% high and 2% for 50 bond lengths, and 1% high and 13% for 53 coordination numbers. Between like materials the Tauc gap did no better than predicting no change. There were too few cases to judge dielectric constant κ. No formation energy or thermal conductivity was compared.", "properties": {"density": {"bar": "met", "least_change_taken_as_resolved": "10%"}, "Young's modulus": {"bar": "missed, with an error in a change of 20%, against a bar of 13% and 44% for predicting no change", "least_change_taken_as_resolved": "22%"}, "refractive index": {"bar": "missed, with an error in a change of 11%, against a bar of 3.5% and 22% for predicting no change", "least_change_taken_as_resolved": "13%"}, "mean bond length": {"bar": "missed, with an error in a change of 2.7% among films, against a bar of 2% and 22% for predicting no change", "least_change_taken_as_resolved": "4%"}, "mean coordination number": {"bar": "missed, with an error in a change of 13% (15% among films), against a bar of 10% and 69% for predicting no change", "least_change_taken_as_resolved": "17%"}}, "failed": {"Tauc gap, between like materials": "an error in a change of 29%, against a bar of 9% and 24% for predicting no change"}}, "atoms_in_the_cell": {"Ge": 24, "Sb": 36, "Te": 40}, "density_g_per_cm3": 5.731, "youngs_modulus_gpa": 25.755, "mean_coordination": 2.92, "mean_bond_length_angstrom": 2.763, "formation_energy_ev_per_atom": 0.071, "refractive_index": 5.223, "tauc_gap_ev": 0.348, "bulk_modulus_gpa": 23.408, "shear_modulus_gpa": 9.781, "hse06_gap_between_levels_at_gamma_ev": 0.285, "failures": ["It gave no response to a field. Its gap in r²SCAN is under 0.25 eV, which is too narrow for a finite field."], "structure_from_the_learned_potential": {"cubic_cell_side_angstrom": 14.664, "positions_angstrom": {"Ge": [[6.1, 2.565, 10.078], [4.865, 0.243, 5.403], [8.644, 6.537, 1.204], [6.055, 12.78, 5.652], [0.078, 7.026, 1.902], [14.207, 6.935, 10.524], [8.457, 9.821, 3.988], [5.205, 4.166, 8.327], [1.916, 6.358, 3.371], [12.297, 5.585, 11.273], [12.418, 12.906, 8.026], [2.909, 14.38, 4.005], [7.701, 5.887, 9.376], [5.388, 11.679, 7.748], [3.047, 11.991, 3.34], [0.331, 5.947, 14.335], [11.308, 4.254, 9.319], [9.067, 6.757, 5.405], [2.339, 6.332, 7.357], [10.892, 0.297, 3.334], [13.478, 9.144, 9.771], [8.965, 0.674, 4.98], [4.381, 0.686, 7.778], [0.826, 5.386, 9.126]], "Sb": [[0.519, 0.031, 5.246], [3.747, 8.266, 3.555], [3.377, 3.969, 6.427], [2.583, 8.828, 9.407], [4.555, 13.117, 11.531], [2.409, 4.257, 14.41], [12.633, 13.369, 10.793], [11.56, 9.854, 11.463], [4.804, 7.459, 6.225], [7.895, 9.612, 13.228], [2.721, 3.897, 2.634], [6.469, 3.113, 0.112], [14.338, 13.792, 2.588], [7.077, 12.117, 9.76], [13.053, 10.025, 13.92], [5.475, 10.589, 14.633], [11.189, 12.183, 0.074], [10.764, 1.568, 14.022], [0.712, 10.956, 9.917], [10.97, 7.922, 1.451], [14.534, 2.507, 11.578], [1.033, 10.838, 12.769], [1.615, 10.009, 4.505], [9.044, 0.534, 11.961], [9.848, 2.163, 7.037], [12.858, 9.259, 7.186], [2.344, 3.801, 10.686], [6.141, 0.592, 1.63], [2.156, 2.134, 8.251], [5.361, 4.928, 2.1], [1.896, 13.555, 13.177], [12.807, 4.824, 5.549], [9.112, 8.189, 9.248], [12.986, 1.661, 2.108], [7.203, 6.835, 13.609], [3.616, 9.878, 7.023]], "Te": [[2.636, 11.587, 0.787], [12.697, 4.824, 13.76], [4.63, 1.442, 11.919], [13.757, 3.533, 8.257], [0.661, 14.621, 10.534], [7.635, 8.816, 6.691], [10.292, 3.667, 4.652], [12.694, 5.511, 2.59], [8.171, 3.869, 11.066], [6.918, 0.587, 8.585], [7.27, 7.404, 3.304], [10.381, 7.272, 11.957], [12.053, 0.347, 6.423], [9.265, 0.023, 1.187], [8.953, 3.913, 1.312], [11.18, 1.13, 10.213], [9.763, 12.467, 11.991], [3.271, 0.77, 1.657], [4.67, 6.983, 0.219], [6.554, 1.952, 4.361], [11.929, 12.447, 3.182], [8.616, 12.856, 5.742], [14.432, 11.772, 6.724], [11.282, 6.54, 7.698], [5.116, 6.358, 9.772], [14.589, 2.712, 4.234], [14.332, 9.556, 2.316], [9.11, 10.238, 1.215], [1.221, 7.461, 12.438], [6.684, 9.39, 10.511], [3.259, 13.097, 8.389], [5.61, 11.37, 3.524], [7.496, 4.602, 7.08], [12.921, 14.371, 13.84], [0.48, 6.797, 5.553], [10.636, 10.945, 7.706], [0.773, 1.994, 14.232], [6.284, 13.213, 13.846], [4.038, 10.023, 12.148], [10.908, 8.554, 4.231]]}}, "structure_relaxed_by_dft": {"cubic_cell_side_angstrom": 14.819, "positions_angstrom": {"Ge": [[6.151, 2.634, 10.172], [4.897, 0.162, 5.567], [8.665, 6.703, 1.263], [6.118, 12.852, 5.849], [0.003, 7.128, 1.858], [14.47, 7.005, 10.564], [8.465, 9.952, 4.104], [5.206, 4.168, 8.335], [1.867, 6.442, 3.318], [12.499, 5.679, 11.26], [12.591, 13.164, 8.039], [2.966, 14.512, 4.096], [7.749, 5.964, 9.344], [5.449, 11.695, 7.95], [3.073, 12.106, 3.487], [0.359, 5.982, 14.452], [11.536, 4.353, 9.244], [9.039, 6.786, 5.391], [2.303, 6.185, 7.223], [10.958, 0.342, 3.485], [13.708, 9.264, 9.918], [8.976, 0.709, 5.12], [4.462, 0.63, 7.959], [0.913, 5.398, 9.167]], "Sb": [[0.526, 0.052, 5.173], [3.626, 8.389, 3.6], [3.337, 3.84, 6.404], [2.596, 8.975, 9.583], [4.714, 13.248, 11.695], [2.433, 4.216, 14.616], [12.763, 13.554, 10.769], [11.649, 9.909, 11.541], [4.577, 7.483, 6.268], [8.138, 9.721, 13.409], [2.774, 3.957, 2.688], [6.503, 3.224, 0.13], [14.406, 13.961, 2.525], [7.23, 12.214, 9.954], [13.039, 10.293, 14.042], [5.733, 10.764, 14.689], [11.201, 12.446, 0.087], [10.89, 1.602, 14.215], [0.777, 11.098, 10.217], [10.961, 8.153, 1.475], [14.766, 2.463, 11.696], [0.964, 10.771, 13.069], [1.506, 10.13, 4.556], [9.131, 0.532, 12.141], [9.962, 2.262, 7.111], [13.126, 9.482, 7.268], [2.427, 3.714, 10.685], [6.22, 0.688, 1.709], [2.145, 2.038, 8.295], [5.421, 5.003, 2.181], [2.126, 13.412, 13.565], [12.91, 4.808, 5.472], [9.281, 8.227, 9.191], [13.021, 1.695, 2.203], [7.247, 6.973, 13.805], [3.55, 9.977, 7.125]], "Te": [[2.804, 11.587, 0.93], [12.948, 4.78, 13.696], [4.697, 1.532, 12.024], [14.007, 3.581, 8.208], [0.627, 14.718, 10.66], [7.724, 8.769, 6.809], [10.39, 3.589, 4.625], [12.745, 5.639, 2.554], [8.141, 4.069, 11.191], [7.03, 0.61, 8.727], [7.244, 7.577, 3.357], [10.54, 7.299, 12.024], [12.206, 0.493, 6.492], [9.319, 0.132, 1.296], [9.024, 4.079, 1.225], [11.268, 1.116, 10.365], [9.798, 12.603, 12.184], [3.344, 0.712, 1.72], [4.728, 7.072, 0.316], [6.53, 1.944, 4.509], [12.047, 12.597, 3.218], [8.702, 13.027, 5.86], [14.604, 11.966, 6.814], [11.432, 6.59, 7.629], [5.138, 6.499, 9.583], [14.815, 2.712, 4.202], [14.464, 9.686, 2.284], [9.159, 10.456, 1.366], [1.436, 7.302, 12.461], [6.939, 9.495, 10.676], [3.367, 13.209, 8.673], [5.655, 11.451, 3.71], [7.516, 4.59, 7.076], [12.978, 14.519, 13.942], [0.419, 6.809, 5.508], [10.857, 11.123, 7.793], [0.833, 1.911, 14.375], [6.406, 13.491, 14.054], [4.202, 10.258, 12.291], [10.914, 8.619, 4.287]]}}, "run_times": ["melt and quench on a learned NEP in LAMMPS, and an anneal on PET-MAD-S 1.6, 6 runs (100 atoms): 1,384 to 1,817 s each on 4 vCPUs (AMD EPYC).", "r²SCAN+rVV10 relaxation in VASP, 6 runs (100 atoms): 743 to 1,657 s each on 16 vCPUs (AMD EPYC, Intel Xeon).", "r²SCAN response to a field in VASP, with no result, 3 runs: 110 to 3,873 s each on 16 vCPUs (AMD EPYC, Intel Xeon).", "r²SCAN+rVV10 elastic constants in VASP, 6 runs (100 atoms): 974 to 1,544 s each on 16 vCPUs (AMD EPYC, Intel Xeon).", "HSE06 levels in VASP, 4 runs (100 atoms): 202 to 241 s each on 16 vCPUs (AMD EPYC).", "r²SCAN optical spectrum in VASP, 4 runs (100 atoms): 535 to 973 s each on 16 vCPUs (AMD EPYC).", "r²SCAN response to a field in VASP (100 atoms): 7,754 s on 16 vCPUs (AMD EPYC).", "r²SCAN+rVV10 force constants in VASP (100 atoms): 814 s on 16 vCPUs (AMD EPYC)."]}